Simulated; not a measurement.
{"step": "MoOCl4* → MoOCl3* + Cl*", "covered_by": "CH3*, 8 in the cell, or 6.5 a nm²", "face": "tetragonal MoSi₂(112)", "about": "Part of a network of reactions for the thermal atomic layer deposition of MoSi2 on itself. The slab was cut from the crystal at rev-vdW-DF2's lattice (a = 3.215, c = 7.867 Å), and is 8.3 Å thick, with its lowest 57% of atoms held and Si outermost. In rev-vdW-DF2 it had the lowest surface energy of 19 endings of 9 low-index faces that aren't polar, each in its smallest cell, at chemical potentials midway between those of the film's equilibria with its two neighbouring solids. In rev-vdW-DF2's tests of this slab with Cl, CO and an adatom, a finer k-mesh than the energies' moved an energy of adsorption by up to 0.02 eV (1.8%), a wider cell (where the site was the same) by 0.03 eV (2.3%), and more held layers by 0.09 eV (7.4%), where the percentages are of those energies' mean size. Its outer atoms shift off their symmetric places, in patterns that lie within 0.02 eV a cell of one another. The film is taken to be this form of the crystal, though it may grow in another, or be amorphous.", "method": "Plane-wave PAW DFT in our DFT code. rev-vdW-DF2 made the structures and vibrations, from starts that learned potentials proposed, and r²SCAN+rVV10, optB88-vdW and RPBE are single points on those structures. optB88-vdW is close kin to rev-vdW-DF2, so their agreement shows little. RPBE has no dispersion, so it binds large fragments too weakly, to the slab and to each other. A star marks what is adsorbed. Energies are electronic, with no zero-point energy unless they say so. PET-MAD ran with D3 dispersion. The slab is Mo24Si60, with its lowest 48 atoms held, in a cell of 1.24 nm² by 25 Å, with a dipole correction. Its k-mesh is 2×2 shifted for structures and 3×3 for energies, which are extrapolated from a Gaussian smearing of 0.2 eV. Each energy had a search for lower electronic states. rev-vdW-DF2's also tested for a magnet, and the other methods have spin only where it found one. In a bond or a structure the slab's atoms are marked (s) and the layer's (l), and z is from the slab's highest atom under the layer alone. Atoms count as bonded within 1.22 times the sum of their covalent radii plus 0.1 Å, and hollows of different stacking aren't told apart. Wavenumbers are with the slab held still, so by the reduced mass the stretch of a bond to one of its atoms is too low, by up to about half where that atom is much the lighter. The layer is held still too, so the stretch of a heavy atom's bond to one of its light atoms can be several times too low. The layer's copies are spectators, and whatever the equation names is added to them. Every structure has that same count, which stay whole on the slab but are arranged anew, and its energy is taken against the layer alone, as its own search arranged it, which needn't be the lowest way. What is added can squeeze the spectators into the rest of a small cell, which can cost more than on a wide face at this coverage. Only a metal atom that is added, bare or in a complex, may bond to spectators, and not if one of its ligands is their like. Any other bond to one counts as another species, and so as another step. Whether such a layer would form, or last at a process's temperature, isn't tested here. Each reactant and product is at its lowest found, in a cell of its own with the whole layer. But MoOCl4* was sought by landing the free molecule, so a lower form may lie behind a barrier. A path may pass through such a form, and the values still count from the given one.", "the_layer_alone_in_rev-vdW-DF2": {"copies_by_their_bonds": {"C to 1 Si": 7, "C to 1 Mo and 1 Si; H to 1 Mo": 1}, "it_rebuilds_the_face": "It moves atoms of the slab by up to about 1.2 Å."}, "search": "The learned potential PET-MAD began 18 scans and 40 guesses with the bonds half made, tried tops in 112 further arrangements of the spectators, and refined the lowest. DFT tried 3 of its lowest paths, and a lower one may exist. Moves between sites, of the spectators too, are taken to be faster than the step.", "known_errors": ["Against 15 barriers of small molecules on Ru, Rh, Ir and NiAl, derived from measurements (three are those of functionals that match molecular beams, one of them RPBE), the mean absolute error was 0.41 eV (46% of the mean size) in rev-vdW-DF2, 0.50 (55%) in r²SCAN+rVV10, 0.35 (39%) in optB88-vdW and 0.16 (18%) in RPBE. On average rev-vdW-DF2 put the 7 from the gas 0.56 eV (77%) too low, the 5 splittings on the surface 0.29 eV (31%) too low and the 3 recombinations 0.28 eV (22%) too high. In rev-vdW-DF2, 29 differences between them of over 0.2 eV (0.87 on average) were 58% off, and 86% had the right sign. So rev-vdW-DF2 missed our pass mark (0.2 eV and 25%, with differences under 50% off and 85% right in sign). RPBE met it. Trends between faces are barely tested. No measured case had a halogen, a precursor or a large ligand, or was on Mo or a silicide.", "In all 26 whole reactions that were checked against tabulated enthalpies (of metal halides, carbonyls and RuO₄), all four methods put the way from the gaseous precursor to the film too far uphill, by a mean 1.6 to 1.9 eV a molecule (47% to 57% of the mean size). Their spread doesn't show this error, and how it's shared among the steps is unknown.", "That check is of clean faces. Among spectators only two values were checked, water's binding among O on Ru and CO's barrier to burning among O on Rh (with 0.44 of a layer, against the measured 0.5), and the mean absolute error was 0.18 eV (20% of the mean size) in rev-vdW-DF2, 0.33 (37%) in r²SCAN+rVV10, 0.18 (21%) in optB88-vdW and 0.27 (30%) in RPBE. These are too few for a pass.", "A lower arrangement may exist. A fragment that is no step's reactant has seldom had such a start.", "Of 161 random states and tops on covered faces, a search twice as long from another seed found one lower by over 0.1 eV for 29 (18%), by 1.12 eV at most, and only a higher one for 25. It found one for 1 of the 2 that had none.", "In 14 random cases with no spin in the narrower cells, VASP's r²SCAN+rVV10 gave the saddles' heights over their two ends within 0.008 eV of this program's on average (1.0% of their mean size), and 0.04 eV at worst."], "outcome": "The top is a saddle that was converged on DFT's forces, with a negative curvature along its mode. DFT relaxations from its two sides gave the structures before and after it. Those could stop at 0.05 eV/Å, so either may be a shelf and no true minimum.", "top_above_the_reactants_eV": {"covered": {"rev-vdW-DF2": 0.6, "r²SCAN+rVV10": 0.63, "optB88-vdW": 0.65, "RPBE": 0.68, "range": "0.08 eV, 13% of their mean size (0.05 eV without RPBE)"}, "clean": {"rev-vdW-DF2": 0.19, "r²SCAN+rVV10": 0.17, "optB88-vdW": 0.18, "RPBE": 0.07}}, "top_above_the_free_molecule_eV": {"covered": {"rev-vdW-DF2": -0.91, "r²SCAN+rVV10": -1.17, "optB88-vdW": -1.07, "RPBE": 2.33, "range": "3.50 eV, 255% of their mean size (0.26 eV without RPBE)", "signs": "differ, but only by RPBE's"}, "clean": {"rev-vdW-DF2": -2.72, "r²SCAN+rVV10": -3.1, "optB88-vdW": -2.79, "RPBE": -1.48}}, "rise_of_the_top_from_the_clean_face_eV": {"rev-vdW-DF2": 1.81, "r²SCAN+rVV10": 1.93, "optB88-vdW": 1.72, "RPBE": 3.81, "range": "2.09 eV, 90% of their mean size (0.21 eV without RPBE)", "signs": "agree"}, "rates": {"about": "By transition-state theory, at kT/h over the highest in free energy of the top and the two sides, with no tunnelling, diffusion or count of equivalent paths. Where two fragments meet, a constant is per site, and is to be multiplied by both coverages. The adsorbate's atoms vibrate harmonically on a rigid slab, with imaginary modes and those under 50 cm⁻¹ raised to that, which understates the entropy of what is loosely bound. They leave out the layer's own vibrations and the entropy of its arrangements. The products apart have no energy here, so no rise to them is counted.", "°C": [200, 300, 400], "forward": {"rev-vdW-DF2_zero_point_change_to_the_top_eV": -0.01, "rev-vdW-DF2_prefactor_over_the_top_at_300_°C_per_s": "2.6e+12", "log10_rate_constant_per_s": {"rev-vdW-DF2": [6.1, 7.2, 8.0], "r²SCAN+rVV10": [5.8, 6.9, 7.8], "optB88-vdW": [5.6, 6.8, 7.6], "RPBE": [5.3, 6.5, 7.4], "range": [0.8, 0.7, 0.6], "range_without_RPBE": [0.5, 0.4, 0.4]}}, "from_the_gas": {"about": "Of an ideal gas that is trapped at every collision, and then either leaves or takes this step, on 15 sites a nm². It assumes a free way to where the path begins, which may be a ready hole in the layer, so the real chance may be orders of magnitude lower.", "collisions_per_site_and_s_at_10_Pa": [5100.0, 4600.0, 4300.0], "log10_chance_per_collision_if_the_way_in_is_free": {"rev-vdW-DF2": [0.0, 0.0, -0.2], "r²SCAN+rVV10": [0.0, 0.0, 0.0], "optB88-vdW": [0.0, 0.0, 0.0], "RPBE": [-31.9, -27.3, -24.1], "range": [31.9, 27.3, 24.1], "range_without_RPBE": [0.0, 0.0, 0.2]}}}, "in_rev-vdW-DF2": {"apart": {"MoOCl4*": "Mo to 1 Mo and 2 Si; Cl to 1 Si (×2); O to 1 Mo and 1 Si"}, "along_the_path": {"before": {"eV_against_the_top_on_the_structures_mesh": -0.08, "parting_Mo1–Cl4_Å": 2.54, "bonded": "Mo to 1 Mo and 2 Si; Cl to 1 Si (×2); O to 1 Mo and 1 Si"}, "top": {"eV_against_the_top_on_the_structures_mesh": 0.0, "parting_Mo1–Cl4_Å": 2.95, "bonded": "Mo to 1 Mo and 2 Si; Cl to 1 Si (×2); O to 1 Mo and 1 Si"}, "after": {"eV_against_the_top_on_the_structures_mesh": -0.74, "parting_Mo1–Cl4_Å": 3.99, "bonded": "Mo to 1 Mo and 3 Si; Cl to 1 Si (×2); O to 1 Mo and 1 Si"}}, "at_the_top": {"bonds_to_the_slab_Å": {"Mo1–Si(s)": [2.45, 2.61], "Mo1–Mo(s)": [2.72], "Cl3–Si(s)": [2.35], "Cl4–Si(s)": [2.19], "O6–Si(s)": [1.68], "O6–Mo(s)": [2.12]}, "own_bonds_Å": {"Mo1–Cl2": 2.32, "Mo1–Cl3": 2.6, "Mo1–Cl4": 2.95, "Mo1–Cl5": 2.38, "Mo1–O6": 2.08}, "bader_charge_e": -2.52, "bader_charges_e": {"Mo1": 1.21, "Cl2": -0.5, "Cl3": -0.61, "Cl4": -0.68, "Cl5": -0.56, "O6": -1.38}, "work_function_eV": {"the_layer_alone": 4.03, "with_it": 5.01}, "wavenumbers_cm-1": "71i 73 102 108 122 129 147 159 174 201 222 258 297 300 319 366 456 673", "to_the_nearest_spectators_Å": ["Cl2–H(l) 2.42", "Cl3–H(l) 2.43", "Cl5–H(l) 2.58"], "structure_Å": "Mo1 0.00 0.00 1.05; Cl2 0.48 -2.18 1.69; Cl3 2.33 0.63 2.02; Cl4 0.35 2.85 1.71; Cl5 -1.12 0.26 3.14; O6 -1.75 -0.81 0.26; Mo(s) -0.87 -0.08 -1.53; Si(s) 1.53 -1.02 -0.81; Si(s) 1.44 1.77 0.16; Si(s) -2.77 -2.14 0.32; H(l) 2.87 -2.27 2.00; H(l) 4.47 1.53 1.29; H(l) -3.26 0.94 1.87"}}, "notes": ["In RPBE the reactant lies above the free molecule at this structure, so barriers and rates from that state mean little there."], "doubts": ["The barrier to getting through the layer from the gas has no estimate here, and may be what limits this step.", "Some of these results are doubtful; see the notes after them."], "notes_on_the_results": {"doubts": ["MoOCl4*, with the layer, moves an atom of the slab by about 1.04 Å, so it doesn't simply lie on the face as that was cut.", "In rev-vdW-DF2 1 of 6 starts of MoOCl4* didn't stay as they were. The lowest of those became MoOCl3* + Cl*, 0.30 eV below the given state, which may be short-lived.", "MoOCl4* on the clean face moves distant atoms of the slab by up to 0.46 Å, so its energy may include a change of the face itself.", "On PET-MAD 17 of 64 starts of MoOCl4* on the clean face broke up, so it may split as it lands. Its state is only the lowest that stayed whole.", "The top, with the layer, moves an atom of the slab by about 1.01 Å, so it doesn't simply lie on the face as that was cut.", "The clean face's top moves distant atoms of the slab by up to 0.42 Å, so its energy may include a change of the face itself."]}, "run_times": ["a search for a fragment's layers with the learned potential PET-MAD (156 atoms): 6,639 s on 16 vCPUs (AMD EPYC).", "anneals by molecular dynamics, and relaxations with a learned potential, and not DFT (116 atoms): 93 s on one shared H100.", "relaxations with a learned potential, and not DFT (116 atoms): 1 s on one shared H100.", "rev-vdW-DF2 relaxation of a slab in our DFT code, 5 runs (116 atoms): 142 to 281 s each on 16 vCPUs (AMD EPYC).", "rev-vdW-DF2 single point on a slab in our DFT code, with a search for lower electronic states, 2 runs (116 atoms): 53 to 306 s each on 16 vCPUs (AMD EPYC, Intel Xeon).", "a search for a fragment's poses with the learned potential PET-MAD (90 atoms): 503 s on 16 vCPUs (AMD EPYC).", "a search for a step's saddles with the learned potential PET-MAD, 2 runs (90 to 122 atoms): 1,440 to 2,016 s each on 16 vCPUs (AMD EPYC).", "a search for a fragment's poses among spectators with the learned potential PET-MAD (122 atoms): 2,846 s on 16 vCPUs (Intel Xeon).", "rev-vdW-DF2 search for a saddle and its ends in our DFT code, with the learned potential PET-MAD choosing the steps (122 atoms): 1,697 s on 16 vCPUs (AMD EPYC).", "r²SCAN+rVV10 single point on a slab in our DFT code, with a search for lower electronic states, 2 runs (116 to 122 atoms): 146 to 211 s each on 16 vCPUs (AMD EPYC, Intel Xeon).", "optB88-vdW single point on a slab in our DFT code, with a search for lower electronic states, 2 runs (116 to 122 atoms): 44 to 69 s each on 16 vCPUs (AMD EPYC).", "RPBE single point on a slab in our DFT code, with a search for lower electronic states, 2 runs (116 to 122 atoms): 39 to 43 s each on 16 vCPUs (AMD EPYC).", "rev-vdW-DF2 single point on a slab in our DFT code, with a search for lower electronic states (122 atoms): 125 s on 32 vCPUs (AMD EPYC).", "rev-vdW-DF2 force constants of an adsorbate by finite differences in our DFT code (122 atoms): 740 s on 16 vCPUs (AMD EPYC)."]}